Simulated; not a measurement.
{"conductor": "Rh (fcc)", "boundary": "Σ9 (114)[1-10] symmetric tilt boundary", "disorientation_deg": 38.9, "guest": "Ag", "series": ["The resistance that guests add to the Σ9 (114)[1-10] symmetric tilt boundary of Rh (fcc)", "The resistance that Ag adds to conductors' grain boundaries"], "method": "Landauer transmission at zero bias between two semi-infinite perfect crystals, from plane-wave PAW DFT in our DFT code, in r²SCAN, PBEsol and LAK (the meta-GGA of Lebeda, Aschebrock and Kümmel), all on one structure. The junction's potential comes from a slab of 120 atoms, with about 15 Å or more of each crystal, k-points that span 38 Å or more, a Gaussian smearing of 0.1 eV and no search for lower electronic states. Each crystal's potential comes from a bulk run of its own. The plane waves fade out smoothly around 450 eV in r²SCAN, 360 eV in PBEsol and 570 eV in LAK. The conductance per area, G, is averaged over the electrons' energies at 300 K, with the atoms at rest, and is summed over 494 inequivalent k-points in r²SCAN, which the program refined. With G₁ and G₂ the perfect crystals' ballistic conductances, the specific resistance is 1/G − (1/G₁ + 1/G₂)/2, a formula that takes the arriving electrons' directions to be randomised. 1 fΩ m² is 10⁻¹⁵ Ω m². Those sizes and methods are of the cell with 3.26 guests per nm². The clean boundary has the same cutoffs, in its own repeat.", "structure_found_by": "The clean boundary is flat, ordered and at 0 K. 1,774 trials on interatomic potentials, ranked by the learned potential PET-MAD, proposed its forms. r²SCAN relaxed the best in a periodic bicrystal, whose boundaries are about 12 Å apart, and this is the lowest that ended soundly, or the simplest that ties with it. It was then set between two perfect crystals at r²SCAN's lattice, which were held at the offset of that bicrystal's grains, and r²SCAN relaxed the 24 Å between them again, in a slab with about 7 Å or more of each. At 0.82 guests per nm², a learned potential proposed the guest's sites, r²SCAN relaxed 7 of them, and the lowest sound one was taken. Each denser cell starts from that site in a smaller repeat, with no new search, so it needn't be the lowest form at its coverage, and whether it would form wasn't calculated. Every cell was relaxed as a bicrystal with guests at one of its two boundaries, whose grains could part and slide, and then between perfect crystals as the clean one was. The guests are an ordered array, and not a random one. The dilute guest had no moment over 0.1 μB, so no cell has spin.", "tests": "On 15 ordered grain boundaries in 11 conductors, 25 Å of each crystal in the slab changed the resistance by at most 0.5%. Relaxing a region about 10 Å thicker around each of those boundaries changed its resistance by at most 2%. As a second code, SIESTA with TBtrans repeated 200 of our smaller ordered boundaries in PBEsol, on the same structures and by the same formula. Of those, 95 had a guest, and 183 were drawn at random. It gave no result on 2 more. Our DFT code's whole resistance differed from SIESTA's by a median 1.3%, and by at most 20%. In seven null tests, in which the guest was the host's own atom in a shaken supercell, the resistance came within 1.5% of the clean boundary's, and our margin for a real change is twice that. Without the refined run, what the guests add in the main method moved by a median 0.2% of the clean boundary's resistance, and by at most 3%, in 51 cells of 19 cases. A null test at copper's coherent twin was then 3.6% off, so without that run the margin is 7% at a boundary that reflects under a tenth.", "lab_check": "We found no usable measurement of what a known amount of an impurity adds to a boundary's resistance. On elemental metals' clean boundaries this method missed its lab check, as in earlier studies, since real polycrystals resisted up to several times as much.", "the_dilute_site": {"about": "In r²SCAN, PBEsol and RPBE, on r²SCAN's structures, scaled to each method's lattice, at a fixed length and at 0 K. A negative energy favours the boundary over the guest's lowest site in the bulk. In 20 tests, twice the area moved such an energy by about 0.04 eV on average (3 to 6% of the mean size), and by 0.2 eV at most. The lab check above isn't of these energies.", "sort": "in place of Rh", "distance_from_the_boundary's_plane_A": 2.18, "segregation_energy_eV": {"r²SCAN": -0.8, "PBEsol": -0.75, "RPBE": -0.74}}, "by_coverage": [{"guests_per_nm2": 0.82, "guests'_spacing_along_their_rows_and_between_those_A": [10.7, 11.3], "doubts": ["Some of these results are doubtful; see the notes after them."], "results": {"r²SCAN": {"specific_resistance_fOhm_m2": 0.451, "conductance_per_fOhm_m2": 1.147, "perfect_crystal's_ballistic_conductance_per_fOhm_m2": 2.37, "percent_of_channels_reflected": 51.7, "program's_estimate_of_the_k_sum's_error_in_the_conductance_percent": 0.8}, "PBEsol": {"specific_resistance_fOhm_m2": 0.461, "conductance_per_fOhm_m2": 1.13, "perfect_crystal's_ballistic_conductance_per_fOhm_m2": 2.36, "percent_of_channels_reflected": 52.0, "program's_estimate_of_the_k_sum's_error_in_the_conductance_percent": 0.8}, "LAK": {"specific_resistance_fOhm_m2": 0.441, "conductance_per_fOhm_m2": 1.164, "perfect_crystal's_ballistic_conductance_per_fOhm_m2": 2.39, "percent_of_channels_reflected": 51.3, "program's_estimate_of_the_k_sum's_error_in_the_conductance_percent": 0.9}}, "clean_boundary's_specific_resistance_fOhm_m2": {"r²SCAN": 0.41, "PBEsol": 0.419, "LAK": 0.399}, "added_resistance_fOhm_m2": {"r²SCAN": 0.041, "PBEsol": 0.042, "LAK": 0.042}, "added_as_percent_of_the_clean": {"r²SCAN": 10, "PBEsol": 10, "LAK": 10}, "agreement": "All 3 methods with a value have it raise the resistance, by 10%.", "in_r²SCAN": {"guest's_neighbours_within_1.25_times_its_shortest_bonds_A": {"Rh": [2.74, 2.74, 2.81, 2.84, 2.86, 2.86, 2.86, 2.86, 2.92, 2.92, 2.92, 2.92, 2.95]}, "widening_over_the_clean_boundary_A": 0.02, "grains'_slide_from_the_start_A": 0.01, "largest_change_in_a_distance_under_3.5_A_from_the_start_A": 0.02, "guest's_Bader_charge_e": 0.1}, "notes_on_the_results": {"doubts": ["In r²SCAN and PBEsol and LAK this cell or the clean one lacks the second, refined self-consistent run, so their difference is less sure."]}}, {"guests_per_nm2": 3.26, "guests'_spacing_along_their_rows_and_between_those_A": [2.7, 11.4], "doubts": ["Some of these results are doubtful; see the notes after them."], "results": {"r²SCAN": {"specific_resistance_fOhm_m2": 0.57, "conductance_per_fOhm_m2": 1.008, "perfect_crystal's_ballistic_conductance_per_fOhm_m2": 2.37, "percent_of_channels_reflected": 57.5, "program's_estimate_of_the_k_sum's_error_in_the_conductance_percent": 0.9}, "PBEsol": {"specific_resistance_fOhm_m2": 0.578, "conductance_per_fOhm_m2": 0.9971, "perfect_crystal's_ballistic_conductance_per_fOhm_m2": 2.36, "percent_of_channels_reflected": 57.7, "program's_estimate_of_the_k_sum's_error_in_the_conductance_percent": 0.8}, "LAK": {"specific_resistance_fOhm_m2": 0.557, "conductance_per_fOhm_m2": 1.025, "perfect_crystal's_ballistic_conductance_per_fOhm_m2": 2.39, "percent_of_channels_reflected": 57.1, "program's_estimate_of_the_k_sum's_error_in_the_conductance_percent": 0.9}}, "clean_boundary's_specific_resistance_fOhm_m2": {"r²SCAN": 0.41, "PBEsol": 0.419, "LAK": 0.399}, "added_resistance_fOhm_m2": {"r²SCAN": 0.161, "PBEsol": 0.159, "LAK": 0.158}, "added_as_percent_of_the_clean": {"r²SCAN": 39, "PBEsol": 38, "LAK": 40}, "agreement": "All 3 methods with a value have it raise the resistance, by 38% to 40%.", "in_r²SCAN": {"guest's_neighbours_within_1.25_times_its_shortest_bonds_A": {"Ag": [2.69, 2.69], "Rh": [2.79, 2.79, 2.92, 2.92, 2.92, 2.92, 2.93, 2.97, 2.97, 3.03, 3.03]}, "widening_over_the_clean_boundary_A": 0.11, "grains'_slide_from_the_start_A": 0.09, "largest_change_in_a_distance_under_3.5_A_from_the_start_A": 0.24, "guest's_Bader_charge_e": 0.11}, "notes_on_the_results": {"doubts": ["In r²SCAN and PBEsol and LAK this cell or the clean one lacks the second, refined self-consistent run, so their difference is less sure."]}}], "the_boundary": {"about": "In r²SCAN, for the clean boundary in the periodic bicrystal. A bond joins atoms within 3.24 Å. An atom is disturbed if its neighbours lie, as a root mean square, over a tenth of the shortest bond from their places in either grain.", "lattice_constants_A": [3.801, 3.801, 3.801], "energy_J_m2": 1.258, "excess_volume_A3_per_A2": 0.16, "repeat's_area_A2": 30.6, "the_boundary's_plane_is": "a glide plane", "disturbed_atoms_per_nm2": 45.7, "net_bonds_missing_per_nm2": 6.5, "shortest_distances_A": {"bicrystal": {"Rh–Rh": 2.57}, "bulk": {"Rh–Rh": 2.69}}}, "structure_at_3.26_guests_per_nm2": {"guest's_place_among_the_atoms_between_counted_from_0": 22, "repeat_in_the_plane_A": [[2.6874, 0.0, 0.0], [0.0, 11.4019, 0.0]], "lower_crystal": {"fills_the_heights_below_A": 0.075, "vectors_A": [[-2.6874, 0.0, 0.0], [0.0, -11.4019, 0.0], [1.3437, -4.4341, 0.4479]], "atoms_A": [["Rh", 2.016, 2.851, 6.122]]}, "atoms_between_A": [["Rh", 0.673, 3.483, 0.294], ["Rh", 2.016, 10.451, 0.758], ["Rh", 0.673, 6.018, 1.185], ["Rh", 2.017, 1.583, 1.641], ["Rh", 0.673, 8.553, 2.096], ["Rh", 2.017, 4.113, 2.522], ["Rh", 0.673, 11.095, 3.009], ["Rh", 2.017, 6.648, 3.416], ["Rh", 0.673, 2.222, 3.881], ["Rh", 2.017, 9.191, 4.339], ["Rh", 0.673, 4.739, 4.75], ["Rh", 2.017, 0.325, 5.248], ["Rh", 0.674, 7.274, 5.642], ["Rh", 2.017, 2.827, 6.143], ["Rh", 0.674, 9.845, 6.59], ["Rh", 2.017, 5.366, 6.963], ["Rh", 0.674, 0.94, 7.507], ["Rh", 2.017, 7.936, 7.851], ["Rh", 0.674, 3.464, 8.344], ["Rh", 2.018, 10.431, 8.879], ["Rh", 0.674, 6.034, 9.097], ["Rh", 0.674, 8.455, 10.085], ["Ag", 2.018, 1.539, 10.088], ["Rh", 2.018, 4.297, 10.524], ["Rh", 0.674, 10.656, 11.318], ["Rh", 0.674, 6.373, 11.623], ["Rh", 0.674, 3.03, 12.353], ["Rh", 2.018, 8.486, 12.446], ["Rh", 2.018, 0.819, 12.925], ["Rh", 2.018, 5.246, 13.513], ["Rh", 0.674, 10.108, 14.019], ["Rh", 2.018, 2.89, 14.595], ["Rh", 0.674, 7.372, 14.672], ["Rh", 2.018, 0.443, 15.481], ["Rh", 0.674, 4.854, 15.796], ["Rh", 2.018, 9.242, 16.177], ["Rh", 0.674, 2.326, 16.785], ["Rh", 2.018, 6.756, 17.052], ["Rh", 0.674, 11.148, 17.614], ["Rh", 2.017, 4.237, 18.058], ["Rh", 0.674, 8.636, 18.444], ["Rh", 2.017, 1.664, 18.975], ["Rh", 0.674, 6.135, 19.345], ["Rh", 2.017, 10.534, 19.837], ["Rh", 0.673, 3.58, 20.281], ["Rh", 2.017, 8.017, 20.703], ["Rh", 0.673, 1.033, 21.192], ["Rh", 2.017, 5.486, 21.599], ["Rh", 0.673, 9.904, 22.074], ["Rh", 2.017, 2.942, 22.514], ["Rh", 0.673, 7.377, 22.952], ["Rh", 2.016, 0.404, 23.419], ["Rh", 0.673, 4.841, 23.845], ["Rh", 2.016, 9.271, 24.305]], "upper_crystal": {"fills_the_heights_above_A": 24.527, "vectors_A": [[2.6874, 0.0, 0.0], [0.0, 11.4019, 0.0], [-1.3437, 4.4341, 0.4479]], "atoms_A": [["Rh", 0.672, 8.638, 18.48]]}}, "run_times": ["r²SCAN relaxation between two leads, in our DFT code (86 atoms): 10 s on one H200.", "r²SCAN relaxation of a bicrystal and its third vector, in our DFT code (216 atoms): 27 s on one H100.", "r²SCAN relaxation of a bicrystal and its third vector, in our DFT code (216 atoms): 97 s on 32 vCPUs (AMD EPYC).", "r²SCAN relaxation between two leads, in our DFT code, in which at least one calculation stopped for want of memory: 454 s on 32 vCPUs (AMD EPYC).", "r²SCAN relaxation between two leads, in our DFT code, 2 runs (86 to 344 atoms): 22 to 58 s each on one H100.", "r²SCAN transmission in our DFT code (480 atoms): 1,334 s on one H100.", "PBEsol transmission in our DFT code (480 atoms): 1,156 s on one H100.", "LAK transmission in our DFT code (480 atoms): 3,631 s on one H100.", "r²SCAN transmission in our DFT code, 2 runs (120 atoms): 892 to 1,656 s each on 32 vCPUs (AMD EPYC, AMD EPYC 9755).", "PBEsol transmission in our DFT code, 2 runs (120 atoms): 817 to 912 s each on 32 vCPUs (AMD EPYC, AMD EPYC 9755).", "LAK transmission in our DFT code, 2 runs (120 atoms): 1,144 to 2,265 s each on 32 vCPUs (AMD EPYC 9755, Intel Xeon).", "r²SCAN relaxation of a bicrystal and its third vector, in our DFT code, 2 runs (54 atoms): 46 to 110 s each on 16 vCPUs (AMD EPYC 9755, Intel Xeon)."]}